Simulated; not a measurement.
{"formula": "Mn3(P2O7)2", "space_group": "P1", "property": "Bader charges", "method": {"name": "r²SCAN+U (U = 1.7 eV on Mn), with Bader's analysis of the density", "program": "our DFT code", "known_error": "In our tests on over 100 crystals, our DFT code's and VASP's mean charges of an element differed by 0.01 e in the median, and by about 0.3 e at most, in perchlorates, where our DFT code's match a calculation with all the electrons."}, "notes": ["Sites are numbered by element in the order of the structure's list, and are given only where an element's atoms differ by 0.05 e or more.", "A Bader charge is not an oxidation state: in a salt it's usually smaller, and in an alloy it also counts how the atoms share the space.", "Our own script averages the atoms' charges, and gives any maximum of the density on a bond between two like atoms of a non-metal or metalloid to those atoms.", "The remaining notes are on the crystal's structure and ground state.", "In our tests on oxides, the gap in r²SCAN with a U missed measured ones by 0.5 eV on average, and was about as often too wide as too narrow.", "r²SCAN+U can choose the wrong magnetic order, or give one to a crystal that really has none.", "With a U, an order of the d orbitals can distort a crystal far more than it really does."], "caution": "The crystal's structure or ground state is in some doubt; see the notes after the results.", "structure": {"cell": {"a": 6.952, "b": 8.376, "c": 10.713, "alpha": 73.92, "beta": 80.55, "gamma": 93.67}, "sites": [["Mn", "1a", 0, 0, 0], ["Mn", "1a", 0.0279, 0.9086, 0.4363], ["Mn", "1a", 0.0575, 0.5211, 0.467], ["Mn", "1a", 0.0637, 0.419, 0.9186], ["Mn", "1a", 0.4546, 0.4482, 0.2683], ["Mn", "1a", 0.6235, 0.9776, 0.6415], ["P", "1a", 0.159, 0.6582, 0.1034], ["P", "1a", 0.1788, 0.1947, 0.172], ["P", "1a", 0.2647, 0.189, 0.557], ["P", "1a", 0.2735, 0.6966, 0.6504], ["P", "1a", 0.8049, 0.7195, 0.2595], ["P", "1a", 0.822, 0.2457, 0.3538], ["P", "1a", 0.9064, 0.2403, 0.7321], ["P", "1a", 0.9143, 0.7606, 0.8016], ["O", "1a", 0.1097, 0.1705, 0.6892], ["O", "1a", 0.1415, 0.8015, 0.7292], ["O", "1a", 0.1627, 0.2184, 0.0247], ["O", "1a", 0.1716, 0.0143, 0.2432], ["O", "1a", 0.1804, 0.6988, 0.5255], ["O", "1a", 0.1852, 0.5531, 0.0083], ["O", "1a", 0.192, 0.0781, 0.4834], ["O", "1a", 0.2112, 0.8415, 0.0372], ["O", "1a", 0.2598, 0.594, 0.2236], ["O", "1a", 0.2673, 0.523, 0.7397], ["O", "1a", 0.2843, 0.3754, 0.4744], ["O", "1a", 0.3505, 0.3081, 0.1799], ["O", "1a", 0.4532, 0.145, 0.6049], ["O", "1a", 0.469, 0.8053, 0.6042], ["O", "1a", 0.6044, 0.6191, 0.306], ["O", "1a", 0.6346, 0.2915, 0.3063], ["O", "1a", 0.7408, 0.1183, 0.7278], ["O", "1a", 0.797, 0.0643, 0.441], ["O", "1a", 0.8045, 0.8169, 0.6854], ["O", "1a", 0.8079, 0.8975, 0.1804], ["O", "1a", 0.8777, 0.5712, 0.8644], ["O", "1a", 0.8816, 0.8574, 0.8991], ["O", "1a", 0.9008, 0.3641, 0.4214], ["O", "1a", 0.9113, 0.4178, 0.6516], ["O", "1a", 0.9111, 0.707, 0.3793], ["O", "1a", 0.9154, 0.2325, 0.8776], ["O", "1a", 0.9281, 0.6216, 0.1697], ["O", "1a", 0.9773, 0.2628, 0.2227]], "relaxed_in": "r²SCAN+U (U = 1.7 eV on Mn)", "starting_structure": "a calculated one from the Materials Project"}, "values": {"mean_charges_e": {"Mn": 1.83, "P": 3.89, "O": -1.5}, "charges_of_unlike_sites_e": {"Mn1": 1.65, "Mn2": 1.67, "Mn3": 1.9, "Mn4": 1.89, "Mn5": 1.94, "Mn6": 1.95, "O1": -1.62, "O2": -1.61, "O3": -1.46, "O4": -1.52, "O5": -1.46, "O6": -1.48, "O7": -1.55, "O8": -1.52, "O9": -1.46, "O10": -1.52, "O11": -1.5, "O12": -1.46, "O13": -1.46, "O14": -1.46, "O15": -1.46, "O16": -1.46, "O17": -1.47, "O18": -1.53, "O19": -1.46, "O20": -1.52, "O21": -1.45, "O22": -1.54, "O23": -1.49, "O24": -1.5, "O25": -1.47, "O26": -1.47, "O27": -1.61, "O28": -1.62}, "mean_basin_volumes_Å3": {"Mn": 9.9, "P": 2.8, "O": 15.6}}, "ground_state": {"method": "r²SCAN+U", "program": "our DFT code", "energy_above_hull_meV_per_atom": 51, "magnetic_order": "ferromagnetic"}, "notes_on_the_results": {"notes": ["The basins leave out 12% of the cell, where the density is under 0.001 electrons per bohr³.", "The remaining notes are on the crystal's structure and ground state.", "The crystal's relaxation began in space group P1 with 21 atoms in the primitive cell, and didn't keep that symmetry.", "Another structure of this formula, one from the Materials Project in space group P2_1/c, lies 27 meV per atom below the crystal."]}, "run_times": {"this_property": ["Our DFT code, r²SCAN+U single point with Bader charges (84 atoms, 96 k-points, spin-polarised): 10 min on 32 vCPUs (AMD EPYC)."]}}